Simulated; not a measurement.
{"formula": "Mg5In4Ga2", "space_group": "Pbam", "property": "plasma frequency and Fermi velocity", "method": {"name": "r²SCAN", "program": "The DFT code and BoltzTraP2 26.3.1", "known_error": "In our tests on 28 metals, its plasma frequencies missed the measured ones by 13% in the median and were mostly too high, most of all in the magnets Fe and FeSn, at 1.7 and 2.6 times the measured."}, "notes": ["BoltzTraP2 interpolated the bands from 9861 irreducible k-points. The sums over the Fermi surface are at 300 K, without spin–orbit coupling. The plasma frequency is Drude's, unscreened. All electrons are taken to have one mean free path λ, which isn't calculated. Correlations that make electrons heavier are left out."], "values": {"plasma_frequency_eV": 6.19, "rms_fermi_velocity_1e5_m_per_s": 9.96, "resistivity_times_mean_free_path_1e-16_ohm_m2": 13.5, "lowest_plasma_frequency_eV": 5.22, "highest_plasma_frequency_eV": 7.68, "resistivity_times_mean_free_path_along_best_axis_1e-16_ohm_m2": 9.54, "resistivity_times_mean_free_path_along_worst_axis_1e-16_ohm_m2": 17.2}, "structure": {"cell": {"a": 6.974, "b": 16.079, "c": 4.287}, "sites": [["Mg", "2a", 0, 0, 0], ["Mg", "4g", 0.1039, 0.4113, 0], ["Mg", "4g", 0.2315, 0.2134, 0], ["In", "4h", 0.0912, 0.8622, 0.5], ["In", "4h", 0.2012, 0.5524, 0.5], ["Ga", "4h", 0.0269, 0.3011, 0.5]], "relaxed_in": "r²SCAN", "starting_structure": "a calculated one from the Alexandria database"}, "ground_state": {"method": "r²SCAN", "program": "dft", "energy_above_hull_meV_per_atom": 32, "magnetic_order": "none"}, "notes_on_the_results": {"notes": ["The plasma frequency is 7.68 eV along c, 5.37 along b and 5.22 along a, with a root mean square of 6.19. On their own k-mesh, these sums have 0.32 states per eV and atom at the Fermi level.", "The resistivity times λ is 9.54 × 10⁻¹⁶ Ω m² along c, 16.7 along b and 17.2 along a, with a harmonic mean of 13.5."]}, "run_times": {"this_property": ["r²SCAN single point with band energies, 21 runs (22 atoms, 100 k-points): from 15 s (bands at 42 k-points) to 7.4 min (bands at 1,409 k-points) on 16 vCPUs, summing to 38 min.", "BoltzTraP2, band interpolation and Boltzmann transport, 5 runs (22 atoms, 13 bands): from 8 s (42 irreducible k-points) to 28 s (1,386 irreducible k-points) on 4 vCPUs (AMD EPYC), summing to 74 s.", "BoltzTraP2, band interpolation and Boltzmann transport, 2 runs (22 atoms, 13 bands): 53 s (3,696 irreducible k-points) and 5.9 min (9,861 irreducible k-points) on 32 vCPUs (AMD EPYC).", "Together these used 14 vCPU-hours."]}}